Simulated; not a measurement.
{"formula": "Ti7TaC8", "space_group": "Fm-3m", "property": "surface energy and work function", "of": {"face": "(1 1 1)", "terminations": ["half a plane of Ti, with 4 C at 1.25 Å beneath it as cut", "half a plane of Ti, with 4 C at 1.25 Å beneath it as cut"]}, "method": {"name": "r²SCAN on a slab", "program": "dft", "known_error": "In our r²SCAN tests, work functions were 0.2 eV too low on average and up to 0.7 (37 faces of 16 crystals), and five elements' mean surface energies within 21% of measurement; compounds' are untested."}, "notes": ["The surface stress is rough: in our test on one face of a metal, it went from 0.8 to 1.9 N/m with the mesh and the thickness.", "The cut leaves half of one plane on each side, and a face that ends in a whole plane can have very different values.", "The slab's two sides end in the same planes, but their atoms may lie differently, so its energy and stress are their means, and any pair of numbers has one for each.", "The slab is bare and stoichiometric. A learned potential (PET-OMat) chose its cut and starting positions, from which r²SCAN relaxed it, with its middle held. A reconstruction may have been missed, and no other thickness was tried.", "The values leave out spin–orbit coupling."], "structure": {"cell": {"a": 8.693}, "sites": [["Ti", "4a", 0, 0, 0], ["Ti", "24d", 0, 0.25, 0.25], ["Ta", "4b", 0.5, 0.5, 0.5], ["C", "8c", 0.25, 0.25, 0.25], ["C", "24e", 0.2489, 0, 0]], "relaxed_in": "r²SCAN", "starting_structure": "an ordered model of a disordered alloy, made by putting other elements into a structure from the Materials Project or the Crystallography Open Database and relaxing it with the learned potential PET-OMat", "slab": {"atoms": 48, "thickness_A": 15.1, "surface_cell": {"a": 6.15, "b": 6.15, "gamma": 120.0}}}, "values": {"mean_surface_energy_J_per_m2": 4.48, "work_function_eV": [2.68, 2.67], "mean_tensile_surface_stress_averaged_over_directions_N_per_m": -1.5, "outer_atoms_move_out_from_slab_middle_A": [{"Ti": -0.27}, {"Ti": -0.26}]}, "ground_state": {"method": "r²SCAN", "program": "dft", "energy_above_hull_meV_per_atom": 0, "magnetic_order": "none"}, "notes_on_the_results": {"notes": ["The cut breaks 52.0 Ti–Ti (3.07 Å), 36.7 Ti–C (2.16 to 2.17 Å) and 9.2 Ti–Ta (3.07 Å) bonds per nm², for the two new faces together."]}, "run_times": {"this_property": ["The learned potential PET-OMat, first guess at the structure, which DFT may not use (16 atoms): 8 s on 4 vCPUs (Intel Xeon).", "The learned potential PET-OMat, screening and relaxations of candidate slabs, 4 runs: from 31 s (at most 112 atoms, 1 face) to 67 s (at most 200 atoms, 1 face) on 16 vCPUs, summing to 3.3 min.", "r²SCAN relaxation in a fixed cell (48 atoms, 36 k-points, cell with vacuum, 4 steps): 79 s on 4 vCPUs (Intel Xeon 6975P-C).", "r²SCAN relaxation in a fixed cell, 2 runs (cell with vacuum): 47 s (64 atoms, 30 k-points, 4 steps) and 59 s (48 atoms, 36 k-points, 5 steps) on 16 vCPUs (AMD EPYC).", "r²SCAN single point, 4 runs: from 52 s (48 atoms, 81 k-points, cell with vacuum) to 2.0 min (16 atoms, 1,386 k-points) on 4 vCPUs, summing to 4.9 min.", "r²SCAN single point, 2 runs (cell with vacuum): 46 s (64 atoms, 63 k-points) and 71 s (48 atoms, 81 k-points) on 16 vCPUs (AMD EPYC).", "Together these used 2.3 vCPU-hours.", "These runs were for 3 cuts of its faces together."]}}